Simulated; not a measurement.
{"step": "Al(hfac)(CH3)2* → Al(CH3)2* + hfac*", "abbreviations": {"hfac": "hexafluoroacetylacetonate, C5HO2F6"}, "face": "Cu(111)", "about": "Part of a network of reactions for the thermal atomic layer deposition of Cu on itself. The slab was cut from the crystal at rev-vdW-DF2's lattice (a = 3.608 Å), and is 6.2 Å thick, with its lowest 50% of atoms held. In rev-vdW-DF2's tests of this slab with Cl, CO and an adatom, a finer k-mesh than the energies' moved an energy of adsorption by up to 0.02 eV (1.4%), a wider cell (where the site was the same) by 0.03 eV (2.2%), and more held layers by 0.04 eV (3.0%), where the percentages are of those energies' mean size.", "method": "Plane-wave PAW DFT in our DFT code. rev-vdW-DF2 made the structures and vibrations, from starts that learned potentials proposed, and r²SCAN+rVV10, optB88-vdW and RPBE are single points on those structures. optB88-vdW is close kin to rev-vdW-DF2, so their agreement shows little, and RPBE has no dispersion, so it binds large fragments too weakly. A star marks what is adsorbed. Each fragment is alone in its cell on a clean face, where a film that grows is crowded and rough. Energies are electronic, with no zero-point energy unless they say so. The slab is Cu100, with its lowest 50 atoms held, in a cell of 1.41 nm² by 25 Å, with a dipole correction. Its k-mesh is 2×2 shifted for structures and 3×3 shifted for energies, which are extrapolated from a Gaussian smearing of 0.2 eV. Each energy had a search for lower electronic states. rev-vdW-DF2's also tested for a magnet, and the other methods have spin only where it found one. Wavenumbers are with the slab held still, so by the reduced mass the stretch of a bond to one of its atoms is too low, by up to about half where that atom is much the lighter. Reactants and products are each at their lowest found, and apart, from runs that aren't among those timed here. Free molecules and solids were relaxed in rev-vdW-DF2 too, in cells and meshes of their own, and each method has one cutoff for them and the slab. Atoms count as bonded within 1.22 times the sum of their covalent radii plus 0.1 Å, and hollows of different stacking aren't told apart.", "search": "The learned potential PET-MAD began 32 scans, and refined the lowest, which it also tried at 24 other places. Another learned potential climbed from 32 copies of the lowest tops. DFT tried 4 of the lowest paths, and a lower one may exist. Moves between sites and conformers are taken to be faster than the step. One calculator jumped between all these structures, which is the likely cause of any warning on its trajectory's energy.", "known_errors": ["Against 15 barriers of small molecules on Ru, Rh, Ir and NiAl, derived from measurements (three are those of functionals that match molecular beams, one of them RPBE), the mean absolute error was 0.41 eV (46% of the mean size) in rev-vdW-DF2, 0.50 (55%) in r²SCAN+rVV10, 0.35 (39%) in optB88-vdW and 0.16 (18%) in RPBE. On average rev-vdW-DF2 put the 7 from the gas 0.56 eV (77%) too low, the 5 splittings on the surface 0.29 eV (31%) too low and the 3 recombinations 0.28 eV (22%) too high. In rev-vdW-DF2, 29 differences between them of over 0.2 eV (0.87 on average) were 58% off, and 86% had the right sign. So rev-vdW-DF2 missed our pass mark (0.2 eV and 25%, with differences under 50% off and 85% right in sign). RPBE met it. Trends between faces are barely tested. No measured case had a halogen, a precursor or a large ligand, or was on Mo or a silicide.", "In all 26 whole reactions that were checked against tabulated enthalpies (of metal halides, carbonyls and RuO₄), all four methods put the way from the gaseous precursor to the film too far uphill, by a mean 1.6 to 1.9 eV a molecule (47% to 57% of the mean size). Their spread doesn't show this error, and how it's shared among the steps is unknown.", "A random 162 steps were searched again on PET-MAD alone, about three times as hard and from another seed. In rev-vdW-DF2 its top was over 0.1 eV lower (about 14% of a typical barrier) in 24, and that much higher in 11. Only 10 of the lower ones were converged saddles that lead to the products, and those were at most 0.5 eV lower.", "As a test of the program alone, VASP made r²SCAN+rVV10 single points on the same structures for 1099 steps of smaller fragments without spin. Its barriers differed from our DFT code's by a mean 0.004 eV (0.6% of their mean size), and by at most 0.03."], "outcome": "On the lowest proposed path DFT couldn't converge this step's saddle, so the barrier is only an estimate, which may be too high or too low. The top is no stationary point: DFT relaxed it with its reacting coordinates held where PET-MAD's path was highest, and with springs on any other bond within the adsorbate that was about to part. Its distances from the slab were held too, as a first relaxation slid away from that point or was otherwise unsound. ", "reaction_energy_eV": {"rev-vdW-DF2": 1.27, "r²SCAN+rVV10": 0.99, "optB88-vdW": 1.37, "RPBE": 1.78, "range": "0.79 eV, 58% of their mean size (0.38 eV without RPBE)", "signs": "agree"}, "in_rev-vdW-DF2": {"apart": {"Al(hfac)(CH3)2*": "no bond to the slab", "Al(CH3)2*": "Al to 3 Cu", "hfac*": "O to 2 Cu (×2)"}, "at_the_top": {"bonds_to_the_slab_Å": {"Al1–Cu(s)": [2.53, 2.54, 2.75], "O10–Cu(s)": [2.06, 2.2], "C11–Cu(s)": [2.18], "C14–Cu(s)": [2.14], "O15–Cu(s)": [2.04, 2.18]}, "own_bonds_Å": {"Al1–C2": 1.98, "Al1–C6": 1.97, "O10–C11": 1.33, "C11–C12": 1.42, "C12–C14": 1.43, "C14–O15": 1.33, "C14–C16": 1.53, "C16–F17": 1.37, "C16–F18": 1.36, "C16–F19": 1.35, "C11–C20": 1.52, "C20–F21": 1.36, "C20–F22": 1.36, "C20–F23": 1.35}, "bader_charge_e": -0.74, "bader_charges_e": {"Al1": 1.96, "C2": -0.71, "C6": -0.71, "O10": -1.09, "C11": 0.59, "C12": -0.08, "C14": 0.59, "O15": -1.06, "C16": 1.72, "F17": -0.64, "F18": -0.64, "F19": -0.61, "C20": 1.72, "F21": -0.61, "F22": -0.64, "F23": -0.64}, "work_function_eV": {"clean": 5.04, "with_it": 4.97}, "d_band_centre_of_the_bonded_atoms_when_clean_eV": -2.45, "largest_move_of_a_slab_atom_Å": 0.18, "wavenumbers_cm-1": "32i 29 43 48 51 63 67 68 79 90 94 98 106 118 134 137 145 147 207 214 255 263 284 320 332 336 423 427 437 495 539 546 554 561 571 580 612 616 634 649 700 705 763 837 858 996 1040 1044 1060 1080 1091 1151 1158 1159 1201 1288 1297 1371 1382 1384 1387 1422 2907 2908 2982 2984 2998 2999 3098", "structure_Å": "Al1 0.00 0.00 2.13; C2 -1.56 -0.72 3.10; H3 -2.37 -1.16 2.49; H4 -2.01 0.09 3.70; H5 -1.19 -1.50 3.79; C6 1.63 0.51 3.11; H7 2.00 1.51 2.82; H8 1.44 0.51 4.20; H9 2.44 -0.21 2.91; O10 1.07 -2.90 1.73; C11 1.21 -4.17 2.08; C12 2.47 -4.82 2.20; H13 2.46 -5.83 2.62; C14 3.75 -4.20 2.04; O15 3.90 -2.92 1.70; C16 4.87 -4.80 2.88; F17 6.11 -4.46 2.42; F18 4.82 -6.15 2.93; F19 4.80 -4.34 4.15; C20 0.07 -4.74 2.92; F21 0.14 -4.26 4.18; F22 -1.16 -4.38 2.44; F23 0.10 -6.09 3.00; Cu(s) -1.34 -0.39 0.01; Cu(s) 1.19 -0.32 -0.08; Cu(s) -0.09 1.79 0.04; Cu(s) -0.10 -2.59 0.06; Cu(s) 2.48 -2.48 0.10; Cu(s) 1.19 -4.96 0.05; Cu(s) 3.79 -4.95 0.03; Cu(s) 5.07 -2.59 0.07"}}, "notes": ["Whatever has over nine atoms other than H is in a wider cell than the rest. Each energy is taken against its own cell's clean slab.", "In RPBE the reactant lies above the free molecule at this structure, so that method's rates here mean little.", "No barrier was sought between the gas and its adsorbed state."], "run_times": ["a search for a fragment's poses with the learned potential PET-MAD (123 atoms): 1,838 s on 16 vCPUs (Intel Xeon).", "a search for a step's saddles with the learned potential PET-MAD (123 atoms): 2,916 s on 16 vCPUs (AMD EPYC).", "rev-vdW-DF2 search for a saddle and its ends in our DFT code, with the learned potential PET-MAD choosing the steps (123 atoms): 7,661 s on 16 vCPUs (AMD EPYC).", "rev-vdW-DF2 relaxation of a slab in our DFT code (100 atoms): 52 s on 16 vCPUs (AMD EPYC).", "rev-vdW-DF2 single point on a slab in our DFT code, with a search for lower electronic states, 3 runs (100 to 123 atoms): 39 to 1,355 s each on 16 vCPUs (AMD EPYC, Intel Xeon).", "r²SCAN+rVV10 single point on a slab in our DFT code, with a search for lower electronic states, 2 runs (100 to 123 atoms): 264 to 536 s each on 16 vCPUs (AMD EPYC, Intel Xeon).", "optB88-vdW single point on a slab in our DFT code, with a search for lower electronic states, 2 runs (100 to 123 atoms): 107 to 194 s each on 16 vCPUs (AMD EPYC, Intel Xeon).", "RPBE single point on a slab in our DFT code, with a search for lower electronic states, 2 runs (100 to 123 atoms): 118 to 159 s each on 16 vCPUs (AMD EPYC, Intel Xeon).", "searches for saddles and their ends with a learned potential, and not DFT (123 atoms): 25 s on one shared H100.", "rev-vdW-DF2 relaxation of a held top in our DFT code, with the learned potential PET-MAD choosing the steps (123 atoms): 300 s on 16 vCPUs (Intel Xeon).", "rev-vdW-DF2 force constants of an adsorbate by finite differences in our DFT code, 4 runs (123 atoms): 1,788 to 3,793 s each on 16 vCPUs (AMD EPYC, Intel Xeon)."]}